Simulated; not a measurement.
{"formula": "Cd3(AsO4)2", "space_group": "P2_1/c", "property": "point defect", "of": {"defect": "Si on As's site", "site": ["As", "4e", 0.082, 0.6366, 0.8922]}, "method": {"name": "r²SCAN supercell at one k-point, searched from several starting structures in PBEsol, corrected for its size, and set against HSE06's band edges", "program": "VASP 6.6.1, with our DFT code for the band edges and the permittivity, and pydefect 0.10.1 for the correction", "known_error": "Twenty-four acceptors' levels were 0.26 eV from measured ones on average, and mostly too deep, and localised holes were up to 0.8 eV too deep; formation energies were 0.5 eV off for Schottky and Frenkel pairs, nearly all in halides, and a like calculation of neutral oxygen vacancies was 0.8 eV off."}, "notes": ["The remaining notes are on the crystal's structure and ground state.", "The gap of an oxide of Zn, Cd, In or tetravalent Sn in r²SCAN is often half the real one."], "caution": "Some of these results are doubtful; see the notes after them.", "values": {"host_band_gap_eV": 3.5, "stable_charges": [0, -1], "further_charges_may_be_stable": true, "transition_levels": [{"charges": "0/-1", "above_valence_band_eV": 1.64, "below_conduction_band_eV": 1.86, "kind": "hole localised at the defect"}], "formation_energy_with_fermi_level_at_valence_band_top_eV": {"0": 1.57, "-1": 3.21}, "formation_energy_with_fermi_level_in_mid_gap_eV": 1.46, "growth_for_these_energies": {"favours_the_defect": "most", "chemical_potentials_from_elements_at_0_K_eV": {"Si": -6.94, "As": -2.51}, "in_equilibrium_with": ["O₂ gas at 1000 K and 1 bar", "solid Cd₂SiO₄ from the Materials Project", "solid CdSiO₃ from the Materials Project"]}, "unpaired_electrons": {"0": 1, "-1": 0}, "capture_of_a_carrier": {"charge_before": 0, "captures": "electron", "zero_phonon_line_eV": 1.86, "relaxation_energy_eV": 1.42, "mean_phonon_energy_meV": 52, "huang_rhys_factor": 27.2, "classical_barrier_to_nonradiative_capture_eV": 0.03, "emission_peak_if_radiative_eV": null, "emission_width_at_300_K_eV": null}}, "structure": {"cell": {"a": 9.283, "b": 12.048, "c": 6.634, "beta": 98.36}, "sites": [["Cd", "4e", 0.0513, 0.1165, 0.1557], ["Cd", "4e", 0.2817, 0.0809, 0.666], ["Cd", "4e", 0.356, 0.692, 0.6305], ["As", "4e", 0.082, 0.6366, 0.8922], ["As", "4e", 0.3931, 0.0877, 0.187], ["O", "4e", 0.0764, 0.2043, 0.5972], ["O", "4e", 0.0787, 0.5669, 0.6697], ["O", "4e", 0.1204, 0.5624, 0.1089], ["O", "4e", 0.2115, 0.7345, 0.8759], ["O", "4e", 0.2644, 0.0761, 0.9812], ["O", "4e", 0.2921, 0.1341, 0.3617], ["O", "4e", 0.47, 0.5383, 0.7518], ["O", "4e", 0.477, 0.6813, 0.3457]], "relaxed_in": "r²SCAN", "starting_structure": "a measured one from the Crystallography Open Database"}, "ground_state": {"method": "r²SCAN", "program": "our DFT code", "energy_above_hull_meV_per_atom": 0, "magnetic_order": "none"}, "notes_on_the_results": {"notes": ["Charges from +1 to −1 were calculated, in a supercell of 104 atoms whose images lie 10.6 Å apart. There, at one mean-value k-point, away from Γ, VASP relaxed 13 defect structures with PBEsol, and then, with r²SCAN, the best at each charge that the defect held. A relaxation stops, often at its first step in the second functional, once it is predicted to gain under 4 meV more in the first or 8 meV in the second, and that gain is counted. One that runs out of steps may have up to 50 meV left. The size correction (after Kumagai and Oba) uses a static permittivity of 10.3 to 11.6 by axis. Of two sites it is on the one that is lowest at a charge of −1, by 0.06 eV in PBEsol. Its other charges were started only there, and on another site its levels may differ.", "Aligned by the mean electrostatic potential, HSE06's valence-band top lies 0.76 eV below r²SCAN's, and its conduction-band bottom 0.39 eV above r²SCAN's, whose gap is 2.36 eV with the supercell's settings. Unless it is said below, a deep level stays put while those edges move, so its depth changes by that edge's shift.", "At the level (0/−1) the hole is localised on a single O (one with 2 Cd and 1 Si neighbours). Its energy is taken from the orbital that it empties, in the distorted cell with that orbital filled, since r²SCAN would spread it out, and moves with the valence-band top from r²SCAN to HSE06. It isn't known whether the defect can turn positive, since no starting structure put a second hole into the first one's distortion.", "At a charge of −1, it has 4 O at 1.63 Å, where As had 4 O at 1.69 Å. At a charge of 0 the defect has the localised hole. 70% of its orbital is on one O, with 24% in all on two more O nearby. The first O's bond to Si, of 1.63 Å, lengthens by 0.05 Å, and its 2 bonds to Cd, of 2.20 to 2.32 Å, lengthen by between 0.16 and 0.35 Å.", "At a charge of 0 the defect can capture an electron from the conduction-band bottom, which frees 1.86 eV. The atoms then move, by 5.3 amu^½ Å in mass-weighted distance, and give 1.42 eV to phonons, so the emission peaks at 0.44 eV. Of that relaxation, 0.35 eV is the correction for the cell's size, mostly for the ions' polarisation beyond it. The motion and its forces are only those within the cell. By the forces that set off that motion, the phonons' mean energy is 52 meV, and so the Huang–Rhys factor is 27. That makes the band 0.64 eV wide at half its height in the cold, and 0.73 eV at 300 K. The two states' parabolas cross 0.03 eV up, which is the classical barrier to capture without light. Any error in HSE06's gap passes into these energies. Stiff modes rule the phonons' mean energy, so the Huang–Rhys factor is a lower bound. By these energies so much of what the capture frees goes to phonons that it would hardly give light, so its peak and width are only for information. In our tests in GaN, this method's emission peaks were 0.15 to 0.9 eV too low.", "At a charge of +1, r²SCAN's own state would be stable. It is left out, since this method can't put a further hole's energy on the same footing as the trapped first one's, so the defect may well turn positive.", "These further numbers aren't settled. A state at a charge of +1 isn't counted, since this method can't put a further, loosely held hole on the same footing as the trapped first one. If it is counted, then by r²SCAN's own states, at +1, 0 and −1, without the trapped one, (+1/0) lies 0.88 eV above the valence-band top.", "By this method a hole also traps itself in the perfect crystal, by 0.92 eV, so no more than the rest of its depth binds it to the defect.", "O₂ is taken as no richer than at 1000 K and 1 bar, and all else is at 0 K. With the Fermi level less than 0.29 eV below the conduction-band bottom its energy is below zero, so it would form until it had pushed the Fermi level back.", "Only the nearest neighbours are listed, so longer bonds may be left out. HSE06 often makes so wide a gap too narrow, by a few tenths of an eV or, in the widest, by over 2 eV, so levels may lie further from one edge or both than is given, and one just inside the true gap may be missed. The edges' error also passes into the formation energies of charged states, and of those with a shallow or localised carrier."]}, "run_times": {"this_property": ["Our DFT code, r²SCAN single point (52 atoms, 12 k-points): 28 s on 4 vCPUs (AMD EPYC).", "Our DFT code, HSE06 single point with band energies (52 atoms, 12 k-points, bands at 1 k-point): 5.1 min on 32 vCPUs (AMD EPYC).", "Our DFT code, r²SCAN single point with band energies (52 atoms, 45 k-points, bands at 4 k-points): 31 s on 16 vCPUs (AMD EPYC).", "Our DFT code, r²SCAN DFPT Γ-point phonons, permittivity and Born charges with their ground state (52 atoms, 24 k-points, further k-points of its own for the field's response): 10 min on 16 vCPUs (AMD EPYC).", "pydefect, finite-size charge corrections, 21 runs: 2 to 4 s each on 4 vCPUs (AMD EPYC), summing to 56 s.", "Its runs, timed or not, include those on the perfect crystal, and any on an element, but not those behind its hull of competing phases."]}}